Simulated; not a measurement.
{"title": "H₂O forming from OH and a neighbouring OH, on bare rutile TiO₂(110) (after 2 HCl)", "sort": "an anion's removal by a neighbour's proton", "process": "chemical etching, by neutral molecules or atoms in a vacuum, with no ions, light or solvent", "equation": "*OH + *OH → *O + H₂O(g)", "notation": "A star marks an atom that is bound to the rest of the solid, a dot a dangling bond, and (g) one molecule or atom in the gas.", "surface": "bare rutile TiO₂(110). The surface had already been through *Ti + *O + HCl(g) → *Ti–Cl + *O–H. Then came *Ti + *O + HCl(g) → *Ti–Cl + *O–H. Each earlier step gave the lowest such product that a search found, whatever its barrier. Their halogens were then tried in other places nearby, which gave no form over 0.1 eV lower.", "series": [{"series": "An anion takes a neighbour's proton and leaves (the earlier steps: 2 × HCl)", "what_changes": "the surface and its site", "here": "bare rutile TiO₂(110); OH"}], "method": {"slab": "The slab was cut from the bulk crystal, with 3 trilayers, of which the lowest is held. Its back has split water, which stands in for the crystal below. For this record DFT relaxed all but the 54 held atoms of the slab's 130 (Ti₃₆H₁₄O₇₈Cl₂), in a periodic cell of 10.97 by 10.97 Å at 72° (1.15 nm²) that is 25 Å high.", "dft": "Plane-wave PAW DFT, with a cutoff of 540 eV (around which the plane waves fade out), a 2×2 mesh of k-points shifted from Γ by 0.5 and 0.5 of a step, Gaussian smearing of 0.01 eV and a dipole correction. Each gas is one molecule in a box, at the same cutoff. Structures were converged on r²SCAN+rVV10's own forces, to 0.03 eV/Å unless a doubt says otherwise, by our optimiser, in which a learned potential only chooses the next point. Each energy is then a single point with a search for lower electronic states, magnetic ones included. The values in HSE06-D3(BJ), rev-vdW-DF2, RPBE and ωB97M-V are such single points on r²SCAN+rVV10's structures, and not those methods' own minima or saddles. RPBE has no dispersion term, so can put a state that dispersion binds, as it does a large adsorbed molecule, far too high.", "search": "Paths were searched with the potential PET-MAD (PET-MAD-S 1.6, learned from r²SCAN without spin), with D3(BJ) added. From 2 choices of reacting atoms it relaxed 97 poses with the bonds half made, tried to climb from 3 of them to saddles, and drove the bonds from 10 other starts, and found 13 paths, repeats included. 2 of the lowest paths were then tried in DFT. The record gives the lowest, preferring those without side reactions. Each saddle has a negative curvature in DFT, and was followed down on both sides. A lower path, or another reaction altogether, may exist. Beside those counts, a second search from 23 new starts, with another learned potential, offered DFT one further path. The path that is given came from it. The lowest product was also sought by a second search, from new starts.", "zero_point_terms": "They are harmonic, from the vibrations of 15 atoms at and around the reacting bonds, with all the others held.", "warnings": "The optimiser's points go through the program's interface for dynamics, which can warn of a trajectory's energy whenever the search jumps to an unrelated structure. A real change of electronic state at a given structure shows against its single point, and is then listed as a doubt."}, "known_errors": ["This sort of step hasn't been checked against measurements. Where 17 saddles from the same search were set against experiments, mostly for small molecules on silicon and metals, r²SCAN+rVV10's energy from the gas was off by 0.38 eV on average (70% of their mean size), and too low in 16.", "In a random 44 steps with a whole barrier, a harder search from another seed moved that by a mean 0.04 eV (3%), and lowered no highest saddle by over 0.05 eV, but in two it found only a barrier 0.3 or 0.5 eV (5 or 48%) higher. Of eight with a partial or stray path, it lowered one by 1.05 eV (75% of those barriers' mean). Of 11 with no barrier, it gave a saddle in one. ", "Energies are electronic ones, extrapolated to no smearing, with no zero-point, thermal or entropy terms and no spin–orbit coupling. They hold for this slab and coverage, and the slab's size wasn't varied for this case.", "A surface that earlier steps prepared may not be in its lowest form. "], "doubts": ["Some of these results are doubtful; see the notes after them."], "reacting_bonds": {"mechanism_searched": "A proton moves from OH to OH, which leaves as H₂O.", "site_and_mechanism": "directly", "bonds_to_form": ["O122–H128"], "bonds_to_break": ["O121–H128"], "bonds_free_to_break_or_stay": ["O122–Ti103", "O122–Ti104"]}, "outcome": "One saddle was found on the path. The step's largest rise is from the surface before the step to the products apart.", "values": [{"quantity": "barrier"}, {"quantity": "reverse barrier"}, {"quantity": "largest rise", "definition": "Each method's own largest rise from one state to a later one, between the reactants and the products, among the states that it calculated. In r²SCAN+rVV10 it's from the surface before the step to the products apart. In r²SCAN+rVV10 its surface after the step lies 0.69 eV above the lowest product found, so a better way to the gas may need up to that much less.", "eV": {"r²SCAN+rVV10": 2.28, "HSE06-D3(BJ)": 2.23, "rev-vdW-DF2": 1.9, "RPBE": 1.15, "ωB97M-V": 2.34}, "agreement": "The slab's 4 methods with dispersion span 0.44 eV, or 19% of r²SCAN+rVV10's value.", "zero_point_term_to_add_eV": {"r²SCAN+rVV10": -0.07}}, {"quantity": "reaction energy", "definition": "The energy of the products apart less that of the surface before the step. It's negative where the step releases energy. The surface after was relaxed from this path's end, and may not be in its lowest form.", "eV": {"r²SCAN+rVV10": 2.28, "HSE06-D3(BJ)": 2.23, "rev-vdW-DF2": 1.9, "RPBE": 1.02, "ωB97M-V": 2.34}, "agreement": "The slab's 4 methods with dispersion agree on the sign, and span 0.44 eV, or 19% of r²SCAN+rVV10's value. RPBE, without dispersion, has the same sign as r²SCAN+rVV10.", "zero_point_term_to_add_eV": {"r²SCAN+rVV10": -0.07}}, {"quantity": "reaction energy to the lowest product found", "definition": "The same equation's energy, to the lowest product of a separate search over sites and conformers, which a learned potential proposed and DFT relaxed. No path to that product was calculated. This case's series take this value. Its route or site: directly. In it Ti103 is bonded to O121, O91, O115, O109, O92 and Cl129; Ti104 is bonded to O123, O93, O116, O110, O92 and Cl129; O121 is bonded to Ti103 and Ti108. The lowest product also has Ti102–Cl127, Ti103–Cl129 and Ti104–Cl129 formed, and Ti98–Cl129 and Ti100–Cl127 parted, which its energy includes.", "eV": {"r²SCAN+rVV10": 1.58, "HSE06-D3(BJ)": 1.52, "rev-vdW-DF2": 1.35, "RPBE": 0.71, "ωB97M-V": 1.6}, "agreement": "The slab's 4 methods with dispersion agree on the sign, and span 0.25 eV, or 16% of r²SCAN+rVV10's value. RPBE, without dispersion, has the same sign as r²SCAN+rVV10."}, {"quantity": "reaction energy before anything leaves", "definition": "The energy of the path's end less that of the surface before the step.", "eV": {"r²SCAN+rVV10": 0.52, "HSE06-D3(BJ)": 0.57, "rev-vdW-DF2": 0.41, "RPBE": 0.27, "ωB97M-V": 0.59}, "agreement": "The slab's 4 methods with dispersion agree on the sign, and span 0.18 eV, or 35% of r²SCAN+rVV10's value. RPBE, without dispersion, has the same sign as r²SCAN+rVV10.", "zero_point_term_to_add_eV": {"r²SCAN+rVV10": 0.03}}, {"quantity": "desorption energy of what leaves", "definition": "The energy of the products apart less that of the path's end. It includes the surface's relaxation afterwards, and no barrier to it was searched for. In r²SCAN+rVV10 its surface after the step lies 0.69 eV above the lowest product found, so a better way to the gas may need up to that much less.", "eV": {"r²SCAN+rVV10": 1.76, "HSE06-D3(BJ)": 1.66, "rev-vdW-DF2": 1.49, "RPBE": 0.75, "ωB97M-V": 1.75}, "agreement": "The slab's 4 methods with dispersion agree on the sign, and span 0.27 eV, or 15% of r²SCAN+rVV10's value. RPBE, without dispersion, has the same sign as r²SCAN+rVV10.", "zero_point_term_to_add_eV": {"r²SCAN+rVV10": -0.1}}], "states": {"about": "All of these are r²SCAN+rVV10's, unless a key names another method. An atom's number is its place in the cell, and a bonded neighbour is any atom within about 1.3 times the sum of the covalent radii, which at a saddle can be a mere contact. Energies count from the surface before the step, with any arriving gas far away. An imaginary wavenumber is from DFT's curvature along a direction that the optimiser's model gave, so its size is a lower limit. Stiff vibrations are the harmonic ones above 1300 cm⁻¹, of the atoms around the reacting bonds alone. A slab's gap and edges are those of the whole thin slab at its k-points, surface states and underside included, so they aren't the material's own. Those points omit Γ, so they can overstate even the slab's gap, and serve only to compare states. Where a molecule has no bound empty level, its LUMO is a state of its box. The dipole is the whole cell's, and is positive where its positive end is on top.", "in_order": [{"state": "the surface before the step", "is": "a minimum", "energy_eV": 0.0, "lengths_Å": {"O122–H128": 3.05, "O121–H128": 0.97, "O122–Ti103": 2.03, "O122–Ti104": 2.0}, "stiff_vibrations_per_cm": [3606, 3611], "bonded_neighbours_Å": {"Ti103": "O92 1.88, O91 1.88, O109 1.98, O115 1.98, O122 2.03, O121 2.03", "Ti104": "O123 1.77, O93 1.94, O122 2.00, O110 2.00, O116 2.00, O92 2.15", "O121": "H128 0.97, Ti108 2.00, Ti103 2.03", "O122": "H130 0.97, Ti104 2.00, Ti103 2.03", "H128": "O121 0.97"}, "bader_charges_e": {"Ti103": 2.38, "Ti104": 2.35, "O121": -1.23, "O122": -1.23, "H128": 0.62}, "gap_eV": {"r²SCAN+rVV10": 2.39, "HSE06-D3(BJ)": 3.55}, "band_edges_from_the_vacuum_eV": {"r²SCAN+rVV10": {"highest_filled": -7.9, "lowest_empty": -5.51}, "HSE06-D3(BJ)": {"highest_filled": -8.64, "lowest_empty": -5.1}}, "dipole_e_Å": -0.71}, {"state": "the path's start", "is": "a minimum", "energy_eV": 0.0, "lengths_Å": {"O122–H128": 3.05, "O121–H128": 0.97, "O122–Ti103": 2.03, "O122–Ti104": 2.0}}, {"state": "the saddle", "is": "a saddle", "energy_eV": 1.45, "lengths_Å": {"O122–H128": 1.26, "O121–H128": 1.23, "O122–Ti103": 2.1, "O122–Ti104": 2.64}, "angles_deg": {"O121–H128–O122": 147, "Ti103–O122–H128": 69, "Ti104–O122–H128": 153}, "imaginary_wavenumber_per_cm": 1323, "stiff_vibrations_per_cm": [1355, 1676, 3514], "bonded_neighbours_Å": {"Ti103": "O91 1.82, O92 1.86, O109 1.95, O121 2.03, O115 2.04, O122 2.10, H128 2.03", "Ti104": "O123 1.78, O93 1.82, O116 1.98, O110 1.99, O92 2.07", "O121": "H128 1.23, Ti108 1.85, Ti103 2.03", "O122": "H130 0.98, H128 1.26, Ti103 2.10", "H128": "O121 1.23, O122 1.26, Ti103 2.03"}, "bader_charges_e": {"Ti103": 2.33, "Ti104": 2.31, "O121": -1.16, "O122": -1.24, "H128": 0.63}, "gap_eV": {"r²SCAN+rVV10": 2.36, "HSE06-D3(BJ)": 3.51}, "dipole_e_Å": -0.82}, {"state": "the path's end", "is": "a minimum", "energy_eV": 0.52, "lengths_Å": {"O122–H128": 0.97, "O121–H128": 3.12, "O122–Ti103": 2.3, "O122–Ti104": 2.29}, "stiff_vibrations_per_cm": [1621, 2943, 3789], "bonded_neighbours_Å": {"Ti103": "O121 1.80, O91 1.81, O109 1.97, O115 1.99, O92 2.05, O122 2.30", "Ti104": "O123 1.80, O93 1.81, O110 1.98, O116 2.00, O92 2.05, O122 2.29", "O121": "Ti103 1.80, Ti108 1.84", "O122": "H128 0.97, H130 1.01, Ti104 2.29, Ti103 2.30", "H128": "O122 0.97"}, "bader_charges_e": {"Ti103": 2.32, "Ti104": 2.32, "O121": -1.04, "O122": -1.25, "H128": 0.63}, "gap_eV": {"r²SCAN+rVV10": 2.39, "HSE06-D3(BJ)": 3.55}, "dipole_e_Å": -0.62}, {"state": "the surface after the step", "is": "a minimum", "bonded_neighbours_Å": {"Ti103": "O91 1.77, O121 1.80, O115 1.98, O109 1.98, O92 2.02", "Ti104": "O93 1.77, O123 1.80, O110 1.98, O116 1.99, O92 2.01", "O121": "Ti103 1.80, Ti108 1.84"}, "bader_charges_e": {"Ti103": 2.28, "Ti104": 2.28, "O121": -1.03}, "gap_eV": {"r²SCAN+rVV10": 2.37, "HSE06-D3(BJ)": 3.52}, "band_edges_from_the_vacuum_eV": {"r²SCAN+rVV10": {"highest_filled": -8.11, "lowest_empty": -5.75}, "HSE06-D3(BJ)": {"highest_filled": -8.86, "lowest_empty": -5.34}}, "dipole_e_Å": -0.86}, {"state": "the leaving gas", "is": "a molecule of H₂O", "lengths_Å": {"O122–H128": 0.96}, "stiff_vibrations_per_cm": [1641, 3811, 3912], "bonded_neighbours_Å": {"O122": "H130 0.96, H128 0.96", "H128": "O122 0.96"}, "bader_charges_e": {"O122": -1.14, "H128": 0.57}, "homo_lumo_gap_eV": {"r²SCAN+rVV10": 7.22, "HSE06-D3(BJ)": 7.97}}]}, "structures": {"about": "Positions in Å of the reacting groups and the atoms that hold them, with the vacuum along +z. The minima and saddles are r²SCAN+rVV10's. The slab is periodic in its plane, so two bonded atoms may be printed a cell apart.", "the path's start": "O91 9.10 2.58 13.51; O92 11.43 4.37 13.51; O93 13.81 6.10 13.52; Ti103 10.26 3.47 14.68; Ti104 12.74 5.30 14.93; Ti108 7.78 1.65 14.93; O109 11.40 1.86 14.85; O110 13.84 3.63 14.86; O115 9.13 5.09 14.85; O116 11.46 6.83 14.94; O121 9.06 2.65 16.09; O122 11.46 4.30 16.09; O123 13.85 6.08 16.06; H128 8.68 3.24 16.76; H130 11.85 3.71 16.76", "the saddle": "O91 9.02 2.55 13.50; O92 11.48 4.39 13.53; O93 13.82 6.11 13.53; Ti103 10.25 3.41 14.53; Ti104 12.79 5.36 14.82; Ti108 7.89 1.74 15.08; O109 11.41 1.87 14.77; O110 13.80 3.64 14.89; O115 9.12 5.09 14.80; O116 11.46 6.82 14.96; O121 9.13 2.70 16.06; O122 11.07 4.06 16.34; O123 13.84 6.09 16.06; H128 10.01 3.41 16.54; H130 11.73 3.47 16.77"}, "notes_on_the_results": {"doubts": ["Binding on this face swings with the number of layers. On the bare slab, split water is bound about 0.1 eV (8%) more strongly than the mean for six and seven layers, and NH₃ within 2% of it. The slab's highest filled level lies in its lower half, about 0.3 eV inside the upper half's gap."]}, "run_times": ["search for the lowest product with the learned potential PET-MAD and D3(BJ), 3 runs (128 to 130 atoms): 274 to 530 s each on 16 vCPUs (AMD EPYC).", "r²SCAN+rVV10 relaxation, with the learned potential PET-MAD choosing the steps, 11 runs (126 to 130 atoms): 69 to 428 s each on 16 vCPUs (AMD EPYC, Intel Xeon).", "r²SCAN+rVV10 single point, with a search for lower electronic states, 16 runs (126 to 130 atoms): 163 to 1,513 s each on 16 vCPUs (AMD EPYC, Intel Xeon).", "r²SCAN+rVV10 relaxation of a molecule in the DFT code, with the learned potential PET-MAD choosing the steps, 2 runs (2 to 3 atoms): 11 to 54 s each on 8 vCPUs (AMD EPYC, Intel Xeon).", "r²SCAN+rVV10 single point of a molecule in the DFT code, with a search for lower electronic states, 2 runs (2 to 3 atoms): 15 to 38 s each on 8 vCPUs (AMD EPYC, Intel Xeon).", "relaxations with the learned potential PET-MAD and D3(BJ), 3 runs (127 to 130 atoms): 350 to 934 s each on 8 vCPUs (AMD EPYC).", "search for the step's paths with the learned potential PET-MAD and D3(BJ) (130 atoms): 1,405 s on 16 vCPUs (AMD EPYC).", "starts for a second search with the learned potential PET-MAD and D3(BJ) (130 atoms): 467 s on 8 vCPUs (AMD EPYC).", "searches for saddles and their ends with a learned potential, and not DFT (130 atoms): 26 s on one shared H100.", "single points on a second search's paths with the learned potential PET-MAD and D3(BJ) (130 atoms): 61 s on 4 vCPUs (AMD EPYC).", "r²SCAN+rVV10 search for saddles and their ends in the DFT code, with the learned potential PET-MAD choosing the steps (130 atoms): 699 s on 16 vCPUs (AMD EPYC).", "first guesses at the step's saddles with the learned potential PET-MAD and D3(BJ) (130 atoms): 393 s on 16 vCPUs (AMD EPYC).", "relaxations with a learned potential, and not DFT (127 atoms): 16 s on one shared H100.", "checks of the proposed structures with the learned potential PET-MAD and D3(BJ) (130 atoms): 89 s on 8 vCPUs (AMD EPYC).", "rev-vdW-DF2 single point, with a search for lower electronic states, 2 runs (127 to 130 atoms): 103 to 132 s each on 16 vCPUs (AMD EPYC).", "RPBE single point, with a search for lower electronic states, 2 runs (127 to 130 atoms): 116 to 118 s each on 16 vCPUs (Intel Xeon).", "HSE06-D3(BJ) single point, with a search for lower electronic states (127 atoms): 35 s on one H100.", "ωB97M-V single point, with a search for lower electronic states (127 atoms): 73 s on one H100.", "rev-vdW-DF2 single point of a molecule in the DFT code, with a search for lower electronic states (3 atoms): 23 s on 8 vCPUs (Intel Xeon).", "RPBE single point of a molecule in the DFT code, with a search for lower electronic states (3 atoms): 13 s on 8 vCPUs (Intel Xeon).", "HSE06-D3(BJ) single point of a molecule in the DFT code, with a search for lower electronic states (3 atoms): 22 s on 8 vCPUs (Intel Xeon).", "ωB97M-V single point of a molecule in the DFT code, with a search for lower electronic states (3 atoms): 110 s on 8 vCPUs (Intel Xeon).", "HSE06-D3(BJ) single point, with a search for lower electronic states (130 atoms): 1,138 s on 16 vCPUs (Intel Xeon).", "ωB97M-V single point, with a search for lower electronic states (130 atoms): 6,710 s on 16 vCPUs (Intel Xeon).", "rev-vdW-DF2 single points on 3 structures in the DFT code, with a search for lower electronic states (130 atoms): 1,010 s on 16 vCPUs (Intel Xeon).", "RPBE single points on 3 structures in the DFT code, with a search for lower electronic states (130 atoms): 875 s on 16 vCPUs (Intel Xeon).", "HSE06-D3(BJ) single points on 3 structures in the DFT code, with a search for lower electronic states (130 atoms): 3,534 s on 16 vCPUs (AMD EPYC).", "ωB97M-V single points on 3 structures in the DFT code, with a search for lower electronic states (130 atoms): 13,808 s on 16 vCPUs (AMD EPYC).", "r²SCAN+rVV10 force constants by finite differences in the DFT code, 4 runs (127 to 130 atoms): 1,369 to 2,455 s each on 16 vCPUs (AMD EPYC, Intel Xeon).", "r²SCAN+rVV10 force constants by finite differences in the DFT code (3 atoms): 115 s on 8 vCPUs (Intel Xeon)."]}